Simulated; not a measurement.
{"step": "Ti(NH2)F4* → Ti(NH)F4* + H*", "face": "TiN(100)", "about": "Part of a network of reactions for the thermal atomic layer deposition of TiN on itself. The slab was cut from the crystal at rev-vdW-DF2's lattice (a = 4.230 Å), and is 6.4 Å thick, with its lowest 50% of atoms held and N and Ti outermost. In rev-vdW-DF2 it had the lowest surface energy of 6 endings with the film's own formula, of 6 low-index faces that aren't polar, each in its smallest cell. In rev-vdW-DF2's tests of this slab with Cl, CO and an adatom, a finer k-mesh than the energies' moved an energy of adsorption by up to 0.03 eV (1.4%), a wider cell (where the site was the same) by 0.010 eV (0.5%), and more held layers by 0.12 eV (6.2%), where the percentages are of those energies' mean size. Its low work function can bring the program's warning of density in the vacuum, but 7.5 Å more vacuum moved the energies of NH₃, NH₂ and Br by under 0.001 eV (0.1% of their binding). Vibrations are taken on a rigid slab, so by the reduced mass the stretch of a bond to one of its N, other than H's, can be a quarter or more too low.", "method": "Plane-wave PAW DFT in our DFT code. rev-vdW-DF2 made the structures and vibrations, from starts that learned potentials proposed, and r²SCAN+rVV10, optB88-vdW and RPBE are single points on those structures. optB88-vdW is close kin to rev-vdW-DF2, so their agreement shows little, and RPBE has no dispersion, so it binds large fragments too weakly. A star marks what is adsorbed. Each fragment is alone in its cell on a clean face, where a film that grows is crowded and rough. Energies are electronic, with no zero-point energy unless they say so. The slab is Ti48N48, with its lowest 48 atoms held, in a cell of 1.07 nm² by 22.5 Å, with a dipole correction. Its k-mesh is 2×2 shifted for structures and 3×3 for energies, which are extrapolated from a Gaussian smearing of 0.2 eV. Each energy had a search for lower electronic states. rev-vdW-DF2's also tested for a magnet, and the other methods have spin only where it found one. Wavenumbers are with the slab held still, so by the reduced mass the stretch of a bond to one of its atoms is too low, by up to about half where that atom is much the lighter. Reactants and products are each at their lowest found, and apart, from runs that aren't among those timed here. Atoms count as bonded within 1.22 times the sum of their covalent radii plus 0.1 Å, and hollows of different stacking aren't told apart.", "search": "The learned potential PET-MAD began 18 scans and 40 guesses with the bonds half made, and refined the lowest, which it also tried at 24 other places. Another learned potential climbed from 32 copies of the lowest tops. DFT tried 1 of the lowest paths, and a lower one may exist. Moves between sites and conformers are taken to be faster than the step. One calculator jumped between all these structures, which is the likely cause of any warning on its trajectory's energy.", "known_errors": ["Against 15 barriers of small molecules on Ru, Rh, Ir and NiAl, derived from measurements (three are those of functionals that match molecular beams, one of them RPBE), the mean absolute error was 0.41 eV (46% of the mean size) in rev-vdW-DF2, 0.50 (55%) in r²SCAN+rVV10, 0.35 (39%) in optB88-vdW and 0.16 (18%) in RPBE. On average rev-vdW-DF2 put the 7 from the gas 0.56 eV (77%) too low, the 5 splittings on the surface 0.29 eV (31%) too low and the 3 recombinations 0.28 eV (22%) too high. In rev-vdW-DF2, 29 differences between them of over 0.2 eV (0.87 on average) were 58% off, and 86% had the right sign. So rev-vdW-DF2 missed our pass mark (0.2 eV and 25%, with differences under 50% off and 85% right in sign). RPBE met it. Trends between faces are barely tested. No measured case had a halogen, a precursor or a large ligand, or was on Mo or a silicide.", "In all 26 whole reactions that were checked against tabulated enthalpies (of metal halides, carbonyls and RuO₄), all four methods put the way from the gaseous precursor to the film too far uphill, by a mean 1.6 to 1.9 eV a molecule (47% to 57% of the mean size). Their spread doesn't show this error, and how it's shared among the steps is unknown.", "A random 162 steps were searched again on PET-MAD alone, about three times as hard and from another seed. In rev-vdW-DF2 its top was over 0.1 eV lower (about 14% of a typical barrier) in 24, and that much higher in 11. Only 10 of the lower ones were converged saddles that lead to the products, and those were at most 0.5 eV lower.", "As a test of the program alone, VASP made r²SCAN+rVV10 single points on the same structures for 1099 steps of smaller fragments without spin. Its barriers differed from our DFT code's by a mean 0.004 eV (0.6% of their mean size), and by at most 0.03."], "outcome": "The top is a saddle that was converged on DFT's forces, with a negative curvature along its mode. DFT relaxations from its two sides gave the structures before and after it. Those could stop at 0.05 eV/Å, so either may be a shelf and no true minimum.", "top_above_the_reactants_eV": {"rev-vdW-DF2": 1.28, "r²SCAN+rVV10": 1.32, "optB88-vdW": 1.34, "RPBE": 1.38, "range": "0.10 eV, 8% of their mean size (0.06 eV without RPBE)"}, "reaction_energy_eV": {"rev-vdW-DF2": 0.85, "r²SCAN+rVV10": 0.69, "optB88-vdW": 0.75, "RPBE": 0.79, "range": "0.16 eV, 21% of their mean size (0.16 eV without RPBE)", "signs": "agree"}, "rates": {"about": "By transition-state theory, at kT/h over the highest in free energy of the top and the two sides, with no tunnelling, diffusion or count of equivalent paths. Where two fragments meet, a constant is per site, and is to be multiplied by both coverages. The adsorbate's atoms vibrate harmonically on a rigid slab, with imaginary modes and those under 50 cm⁻¹ raised to that, which understates the entropy of what is loosely bound.", "°C": [200, 300, 400], "forward": {"rev-vdW-DF2_zero_point_change_to_the_top_eV": -0.16, "rev-vdW-DF2_prefactor_over_the_top_at_300_°C_per_s": "3.5e+12", "log10_rate_constant_per_s": {"rev-vdW-DF2": [0.5, 2.7, 4.2], "r²SCAN+rVV10": [0.2, 2.4, 3.9], "optB88-vdW": [-0.1, 2.1, 3.7], "RPBE": [-0.5, 1.8, 3.5], "range": [1.0, 0.9, 0.7], "range_without_RPBE": [0.6, 0.6, 0.5]}}, "backward": {"rev-vdW-DF2_zero_point_change_to_the_top_eV": 0.03, "rev-vdW-DF2_prefactor_over_the_top_at_300_°C_per_s": "3.0e+12", "log10_rate_constant_per_s": {"rev-vdW-DF2": [7.6, 8.4, 9.0], "r²SCAN+rVV10": [5.6, 6.7, 7.6], "optB88-vdW": [5.8, 7.0, 7.8], "RPBE": [6.0, 7.1, 7.9], "range": [2.0, 1.7, 1.4], "range_without_RPBE": [2.0, 1.7, 1.4]}}}, "in_rev-vdW-DF2": {"apart": {"Ti(NH2)F4*": "Ti to 1 N and 4 Ti; F to 1 Ti (×3); N to 1 Ti", "Ti(NH)F4*": "Ti to 1 N and 4 Ti; F to 1 Ti (×3); N to 1 Ti", "H*": "H to 1 Ti"}, "along_the_path": {"before": {"eV_against_the_top_on_the_structures_mesh": -1.28, "parting_N6–H8_Å": 1.02, "bonded": "Ti to 1 N and 4 Ti; F to 1 Ti (×3); N to 1 Ti"}, "top": {"eV_against_the_top_on_the_structures_mesh": 0.0, "parting_N6–H8_Å": 1.41, "bonded": "Ti to 1 N and 4 Ti; F to 1 Ti (×3); N to 1 Ti; H to 1 N and 1 Ti"}, "after": {"eV_against_the_top_on_the_structures_mesh": -0.26, "parting_N6–H8_Å": 2.1, "bonded": "Ti to 1 N and 4 Ti; F to 1 Ti (×3); N to 1 Ti; H to 1 N"}}, "at_the_top": {"bonds_to_the_slab_Å": {"Ti1–N(s)": [2.18], "Ti1–Ti(s)": [3.07, 3.12, 3.18, 3.19], "F3–Ti(s)": [2.05], "F4–Ti(s)": [1.99], "F5–Ti(s)": [2.06], "N6–Ti(s)": [2.08], "H8–N(s)": [1.26], "H8–Ti(s)": [2.06]}, "own_bonds_Å": {"Ti1–F2": 1.78, "Ti1–F3": 1.97, "Ti1–F4": 2.08, "Ti1–F5": 1.97, "Ti1–N6": 1.9, "N6–H7": 1.02}, "bader_charge_e": -1.05, "bader_charges_e": {"Ti1": 2.23, "F2": -0.61, "F3": -0.72, "F4": -0.73, "F5": -0.72, "N6": -1.29, "H7": 0.37, "H8": 0.42}, "work_function_eV": {"clean": 3.17, "with_it": 4.6}, "d_band_centre_of_the_bonded_atoms_when_clean_eV": 0.79, "largest_move_of_a_slab_atom_Å": 0.19, "wavenumbers_cm-1": "1356i 101 110 146 152 164 183 226 242 309 323 340 354 393 416 454 496 533 643 661 701 1155 1409 3406", "structure_Å": "Ti1 0.00 0.00 2.21; F2 -0.07 -0.08 3.99; F3 -0.67 1.84 1.98; F4 -2.02 -0.46 1.96; F5 0.31 -1.93 2.00; N6 1.76 0.67 1.96; H7 2.47 0.74 2.70; H8 1.66 1.83 1.16; Ti(s) -0.61 2.06 -0.06; Ti(s) 2.08 0.21 -0.04; Ti(s) -2.23 -0.52 -0.02; Ti(s) 0.31 -2.22 -0.04; N(s) -0.08 -0.07 0.03; N(s) 1.58 2.46 0.06"}}, "run_times": ["a search for a fragment's poses with the learned potential PET-MAD (104 atoms): 449 s on 16 vCPUs (AMD EPYC).", "a search for a step's saddles with the learned potential PET-MAD (104 atoms): 591 s on 16 vCPUs (AMD EPYC).", "rev-vdW-DF2 search for a saddle and its ends in our DFT code, with the learned potential PET-MAD choosing the steps (104 atoms): 457 s on 16 vCPUs (Intel Xeon).", "rev-vdW-DF2 relaxation of a slab in our DFT code (96 atoms): 72 s on 16 vCPUs (Intel Xeon).", "rev-vdW-DF2 single point on a slab in our DFT code, with a search for lower electronic states, 3 runs (96 to 104 atoms): 50 to 317 s each on 16 vCPUs (AMD EPYC, Intel Xeon).", "r²SCAN+rVV10 single point on a slab in our DFT code, with a search for lower electronic states, 2 runs (96 to 104 atoms): 131 to 134 s each on 16 vCPUs (AMD EPYC).", "optB88-vdW single point on a slab in our DFT code, with a search for lower electronic states, 2 runs (96 to 104 atoms): 63 to 105 s each on 16 vCPUs (AMD EPYC, Intel Xeon).", "RPBE single point on a slab in our DFT code, with a search for lower electronic states, 2 runs (96 to 104 atoms): 47 to 119 s each on 16 vCPUs (Intel Xeon).", "searches for saddles and their ends with a learned potential, and not DFT (104 atoms): 12 s on one shared H100.", "rev-vdW-DF2 force constants of an adsorbate by finite differences in our DFT code, 2 runs (104 atoms): 1,039 to 1,047 s each on 16 vCPUs (Intel Xeon)."]}